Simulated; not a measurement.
{"formula": "CdSiSb2", "space_group": "I-42d", "property": "electric field gradients and quadrupole couplings", "method": {"name": "r²SCAN+rVV10", "program": "dft", "known_error": "In our tests on 74 crystals, 83 quadrupole couplings of various elements lay typically 10% from the measured ones, and within 25% four times in five, though small ones can be far off."}, "notes": ["The gradients are for atoms at rest. Vzz is the tensor's principal value of largest size. A coupling is the size of eQVzz/h, for the isotope's tabulated quadrupole moment Q (Stone, IAEA, INDC(NDS)-0833, 2021).", "Spin–orbit coupling is left out, which can move the gradients at and beside Sb. In our tests it moved some heavy elements' by next to nothing, and Bi's in Bi₂Se₃ by over half.", "The remaining notes are on the crystal's structure and ground state.", "Without spin–orbit coupling, a narrow gap in r²SCAN+rVV10 of a compound of Sb, Te, Hg or Tl can be too wide as well as too narrow.", "With spin–orbit coupling a gap in r²SCAN+rVV10 is usually too narrow, so it needn't be nearer the real one than the gap without."], "values": {"sites": {"Cd": {"Vzz_1e21_V_per_m2": 3.69, "asymmetry": 0.0}, "Si": {"Vzz_1e21_V_per_m2": 0.19, "asymmetry": 0.0}, "Sb": {"Vzz_1e21_V_per_m2": -23.6, "asymmetry": 0.73, "Vzz_axis": "at 86° to its shortest bond (to Si)", "isotope": "121Sb", "quadrupole_coupling_size_MHz": 310, "highest_NQR_line_MHz": 85.6}}}, "structure": {"cell": {"a": 6.318, "c": 11.984}, "sites": [["Cd", "4a", 0, 0, 0], ["Si", "4b", 0, 0, 0.5], ["Sb", "8d", 0.2788, 0.25, 0.125]], "relaxed_in": "r²SCAN+rVV10", "starting_structure": "a calculated one from the Alexandria database"}, "ground_state": {"method": "r²SCAN+rVV10", "program": "dft", "energy_above_hull_meV_per_atom": 79, "magnetic_order": "none"}, "notes_on_the_results": {"notes": ["By Löwdin's projections, Sb's p orbital along the axis of Vzz holds 1.56 electrons, and the two across it 1.12 each on average. These counts move charge from anions to cations, so they compare only between sites with like neighbours, and to about 0.03 electron. In our tests such counts followed large changes of a gradient, but not always those of about 10%."]}, "run_times": {"this_property": ["r²SCAN+rVV10 single point with electric field gradients (8 atoms, 200 k-points): 23 s on 4 vCPUs (AMD EPYC).", "r²SCAN+rVV10 single point (8 atoms, 200 k-points): 28 s on 4 vCPUs (AMD EPYC).", "Together these used 3.4 vCPU-minutes."]}}